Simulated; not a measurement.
{"formula": "C5H11CuN3O3", "space_group": "P-1", "property": "effective masses", "method": {"name": "r²SCAN+rVV10 without spin–orbit coupling or phonons, as the bare bands' conductivity masses, averaged over each edge's carriers at 300 K", "program": "The DFT code and BoltzTraP2 26.3.1"}, "notes": ["A carrier's mass is the harmonic mean over directions.", "The distance to the next band is the least at one k-point, among the states within 0.1 eV of the edge.", "The moments are held in their order, which a real crystal may have lost at 300 K. Another order, even of nearly the same energy, can halve or double a heavy mass.", "Values are capped at 50 mₑ. A heavier mass is only rough, and the interpolation's noise can make it far too light.", "Coordinates of k are in the reciprocal axes of the conventional cell.", "The remaining notes are on the crystal's structure and ground state.", "r²SCAN binds monovalent Cu in oxides too weakly against divalent Cu and the metal, by about 0.1 eV for each Cu atom in our test against measurement. So it makes Cu₂O unstable against CuO and Cu, though the real one is stable.", "Without a U, the gap in r²SCAN+rVV10 of a compound with moments on an open d shell can be several times too narrow.", "r²SCAN+rVV10 can choose the wrong magnetic order, or give one to a crystal that really has none."], "caution": "Some of these results are doubtful; see the notes after them.", "values": {"electron_mass_mₑ": "over 50", "electron_masses_by_direction_mₑ": {"at 19° from [1−10]": 46, "at 19° from the normal to the ab plane": "over 50", "at 24° from [110]": "over 50"}, "electron_density_of_states_mass_mₑ": 20, "effective_density_of_conduction_states_at_300_K_per_cm3": 2.2e+21, "conduction_bottom_at": "zone-boundary point k = (0, 0.5, 0)", "distance_to_the_next_conduction_band_of_its_spin_eV": 1.64, "hole_mass_mₑ": "over 50", "hole_masses_by_direction_mₑ": {"at 2° from [1−10]": 24, "at 19° from [10−1]": "over 50", "at 37° from [111]": "over 50"}, "hole_density_of_states_mass_mₑ": 21, "effective_density_of_valence_states_at_300_K_per_cm3": 2.4e+21, "valence_top_at": "zone-boundary point k = (0, 0, 0.5)", "distance_to_the_next_valence_band_of_its_spin_eV": 0.26}, "structure": {"cell": {"a": 3.674, "b": 7.447, "c": 14.297, "alpha": 97.8, "beta": 90.3, "gamma": 98.56}, "sites": [["Cu", "2i", 0.1308, 0.4144, 0.4048], ["C", "2i", 0.2008, 0.3615, 0.2031], ["C", "2i", 0.221, 0.2408, 0.5787], ["C", "2i", 0.2304, 0.3086, 0.0354], ["C", "2i", 0.368, 0.1265, 0.2758], ["C", "2i", 0.4633, 0.122, 0.8301], ["O", "2i", 0.1115, 0.3849, 0.5375], ["O", "2i", 0.1538, 0.4235, 0.1192], ["O", "2i", 0.4739, 0.9587, 0.2637], ["N", "2i", 0.1333, 0.4715, 0.278], ["N", "2i", 0.307, 0.1976, 0.1977], ["N", "2i", 0.3383, 0.1973, 0.3637], ["H", "2i", 0.0143, 0.1165, 0.5688], ["H", "2i", 0.0552, 0.5888, 0.2618], ["H", "2i", 0.0568, 0.175, 0.0296], ["H", "2i", 0.17, 0.3809, 0.9772], ["H", "2i", 0.275, 0.28, 0.6546], ["H", "2i", 0.2543, 0.0328, 0.863], ["H", "2i", 0.2835, 0.8508, 0.1269], ["H", "2i", 0.3694, 0.2513, 0.8221], ["H", "2i", 0.4824, 0.2067, 0.55], ["H", "2i", 0.4096, 0.1144, 0.4092], ["H", "2i", 0.5177, 0.2885, 0.0353]], "relaxed_in": "r²SCAN+rVV10", "starting_structure": "a measured one from the Crystallography Open Database"}, "ground_state": {"method": "r²SCAN+rVV10", "program": "dft", "energy_above_hull_meV_per_atom": 234, "magnetic_order": "antiferromagnetic"}, "notes_on_the_results": {"notes": ["Electrons, whose edge lies at the zone-boundary point k = (0, 0.5, 0): 45.5 mₑ at 19° from [1−10], 160 at 19° from the normal to the ab plane and 200 at 24° from [110], with a harmonic mean of 90. Their density-of-states mass, with all bands and valleys, is 19.5 mₑ. At the edge's own wavevector, the next band of its spin lies 1.71 eV higher. Among the states within 0.1 eV of the edge, that vertical distance falls to about 1.64 eV.", "Holes, whose edge lies at the zone-boundary point k = (0, 0, 0.5): 24.0 mₑ at 2° from [1−10], 320 at 19° from [10−1] and 360 at 37° from [111], with a harmonic mean of 63. Their density-of-states mass, with all bands and valleys, is 21.1 mₑ. At the edge's own wavevector, the next band of its spin lies 0.28 eV lower. Among the states within 0.1 eV of the edge, that vertical distance falls to about 0.26 eV.", "The gap of these bands, 2.05 eV, is well under HSE06's, 4.44, but HSE06 can overstate the gaps of such compounds, so either may be the nearer.", "The remaining notes are on the crystal's structure and ground state.", "Its volume ends 9% smaller than in the measured structure from which it began. The calculation leaves out thermal and zero-point expansion."], "on_the_method": {"known_error": "We have no test on magnets or on crystals of molecules or on bands as narrow as its electrons' and holes', whose masses depend strongly on the functional, and whose real carriers often hop as small polarons."}}, "run_times": {"this_property": ["r²SCAN+rVV10 single point with band energies, 4 runs (46 atoms, 112 k-points, spin-polarised): from 43 s (bands at 40 k-points) to 2.7 min (bands at 320 k-points) on 16 vCPUs (AMD EPYC), summing to 7.1 min.", "BoltzTraP2, band interpolation and Boltzmann transport (46 atoms, 8 bands, 82 irreducible k-points): 3 s on 4 vCPUs (AMD EPYC).", "Together these used 1.9 vCPU-hours."]}}